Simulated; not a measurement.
{"formula": "Cr5Te6Se2", "space_group": "C2/m", "property": "Bader charges", "method": {"name": "r²SCAN, with Bader's analysis of the density", "program": "our DFT code", "known_error": "In our tests on over 100 crystals, our DFT code's and VASP's mean charges of an element differed by 0.01 e in the median, and by about 0.3 e at most, in perchlorates, where our DFT code's match a calculation with all the electrons."}, "notes": ["Sites are numbered by element in the order of the structure's list, and are given only where an element's atoms differ by 0.05 e or more.", "A Bader charge is not an oxidation state: in a salt it's usually smaller, and in an alloy it also counts how the atoms share the space.", "Our own script averages the atoms' charges, and gives any maximum of the density on a bond between two like atoms of a non-metal or metalloid to those atoms.", "Electrons between the atoms, as in an electride, count as an atom's unless the density has a maximum there.", "The values leave out spin–orbit coupling.", "The remaining notes are on the crystal's structure and ground state.", "Without a U, r²SCAN can turn an insulating sulfide or selenide with moments into a metal, as r²SCAN did GaV₄S₈ in our tests, though most such metals had no gap in HSE06 either.", "r²SCAN can give a metal moments that are too large, or that the real one lacks, and can choose the wrong order.", "r²SCAN's large moments on Cr made several metals' volumes over 5% too large in our tests."], "values": {"mean_charges_e": {"Cr": 1.04, "Te": -0.61, "Se": -0.78}, "charges_of_unlike_sites_e": {"Cr1": 0.98, "Cr2": 1.09, "Cr3": 1.03}, "mean_basin_volumes_Å3": {"Cr": 11.9, "Te": 34.1, "Se": 29.9}}, "structure": {"cell": {"a": 12.368, "b": 7.804, "c": 8.989, "beta": 131.72}, "sites": [["Cr", "2a", 0, 0, 0], ["Cr", "4h", 0, 0.2785, 0.5], ["Cr", "4i", 0.2717, 0, 0.0211], ["Te", "4i", 0.0225, 0, 0.3238], ["Te", "8j", 0.2097, 0.2484, 0.1729], ["Se", "4i", 0.4696, 0, 0.6678]], "relaxed_in": "r²SCAN", "starting_structure": "a calculated one from the Open Quantum Materials Database"}, "ground_state": {"method": "r²SCAN", "program": "our DFT code", "energy_above_hull_meV_per_atom": 10, "magnetic_order": "ferromagnetic"}, "run_times": {"this_property": ["Our DFT code, r²SCAN single point with Bader charges (13 atoms, 288 k-points, spin-polarised): 93 s on 16 vCPUs (AMD EPYC)."]}}